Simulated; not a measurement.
{"formula": "Ca3GeN3", "space_group": "R-3", "property": "electric field gradients and quadrupole couplings", "method": {"name": "r²SCAN", "program": "dft", "known_error": "In our tests on 74 crystals, 83 quadrupole couplings of various elements lay typically 10% from the measured ones, and within 25% four times in five, though small ones can be far off."}, "notes": ["The gradients are for atoms at rest. Vzz is the tensor's principal value of largest size. A coupling is the size of eQVzz/h, for the isotope's tabulated quadrupole moment Q (Stone, IAEA, INDC(NDS)-0833, 2021)."], "structure": {"cell": {"a": 9.176, "c": 9.29}, "sites": [["Ca", "18f", 0.047, 0.2783, 0.1754], ["Ge", "6c", 0, 0, 0.3695], ["N", "18f", 0.0425, 0.2143, 0.6951]], "relaxed_in": "r²SCAN", "starting_structure": "a calculated one from the Open Quantum Materials Database"}, "values": {"sites": {"Ca": {"Vzz_1e21_V_per_m2": 3.65, "asymmetry": 0.74, "isotope": "43Ca", "quadrupole_coupling_size_MHz": 3.6, "highest_NQR_line_MHz": 0.727}, "Ge": {"Vzz_1e21_V_per_m2": -2.13, "asymmetry": 0.0, "isotope": "73Ge", "quadrupole_coupling_size_MHz": 10.1, "highest_NQR_line_MHz": 1.68}, "N": {"Vzz_1e21_V_per_m2": 3.72, "asymmetry": 0.73, "Vzz_axis": "towards a neighbouring Ge", "isotope": "14N", "quadrupole_coupling_size_MHz": 1.84, "highest_NQR_line_MHz": 1.71}}}, "ground_state": {"method": "r²SCAN", "program": "dft", "energy_above_hull_meV_per_atom": 0, "magnetic_order": "none"}, "notes_on_the_results": {"notes": ["By Löwdin's projections, N's p orbital along the axis of Vzz holds 1.33 electrons, and the two across it 1.52 each on average. These counts move charge from anions to cations, so they compare only between sites with like neighbours, and to about 0.03 electron. So small an imbalance says little about the gradient.", "The remaining notes are on the crystal's structure and ground state.", "At its size, the gap in r²SCAN is typically 20 to 40% too narrow, by our tests, and can be under half the real one."]}, "run_times": {"this_property": ["r²SCAN single point with electric field gradients (14 atoms, 160 k-points): 6 s on 4 vCPUs (AMD EPYC).", "r²SCAN single point (14 atoms, 160 k-points): 8 s on 4 vCPUs (AMD EPYC).", "Together these used 56 vCPU-seconds."]}}